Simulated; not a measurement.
{"film": "amorphous Y₂Si₂O₇", "guest": "Ba", "method": "Plane-wave PAW DFT in our DFT code, at Γ, in fixed periodic cells with one added atom of the guest. Many starts were proposed by a learned potential, and r²SCAN found every structure here, with a cutoff of 330 eV, coarse grids and a held total spin. Energies are single points at those structures, with a free spin and the program's search for lower electronic states, in r²SCAN, r²SCAN+rVV10 and PBEsol at 570 eV, and in HSE06 and DD-PBE0 at 510 eV. (The cutoffs are smooth, and the program's warnings quote their upper ends, 10% higher.) Another method may prefer another site, spin or path than r²SCAN's. DD-PBE0 is PBE0 with 1/ε∞ of exact exchange, here 0.32. A full shell with a wide gap was tested for a magnetic state only in r²SCAN. There is no spin–orbit coupling, and no thermal or zero-point term. A cell's highest filled and lowest empty Kohn–Sham levels are given where they lie at the guest, shifted for its images, which can put them outside the gap.", "cells": "The film is modelled by 5 periodic cells, with no surface, which were chosen from 8 for a low energy and a wide gap. They were quenched from the melt, with springs to keep hot anions from pairing: 5 by the learned potential NEP89, under 1 GPa, at a median of about 9 K/ps. The learned potential PET-MAD-S 1.6 then annealed each briefly and kept whichever of 210 or more local disturbances lowered it, and r²SCAN+rVV10 relaxed it to zero stress. This record uses 2 of them.", "check_against_measurements": "We found no measured energy of solution or charge level to check these against. Ten ions' bonds in silica, two silicate glasses and As₂Se₃ were a mean of 3.7% from those in X-ray absorption, and mostly too long, which missed our mark of 3%. The measured ions have compensating charges nearby, which these lack, and six are in a glass of another composition.", "known_errors": "Cells scatter by a median 0.14 eV, and in 10 trials another seed's first search moved the stablest energy by a mean of 0.15 eV (each about 6% of a typical one), and at worst by 0.65 eV. In cells four times as large, 9 energies at charge +1 moved by a mean of 0.02 eV (about 1%), 16 at +2 by 0.10 eV (2%), and 10 at higher charges by 0.25 eV (5%), and at worst by 0.53 eV. About a tenth of charged sites have a potential that is centred away from the guest, and can be further off. VASP's r²SCAN, at the same structures, differed from 21 energies of solution by a mean of 0.04 eV (1.5%). A search twice as hard found a site over 0.1 eV lower for 16 of 81 charges, and ended that much higher for 3. Real films have rarer and deeper sites, and other defects, than a few small cells do, and their density may differ.", "film_alone": {"atoms_in_a_cell": {"O": 70, "Si": 20, "Y": 20}, "density_g_per_cm3": 4.04, "r²SCAN_permittivity_at_Γ_as_a_median_of_three_cells": {"static": 10.99, "optical": 3.09}, "gap_at_Γ_eV": {"r²SCAN": 4.9, "r²SCAN+rVV10": 4.79, "PBEsol": 4.26, "HSE06": 6.02, "DD-PBE0": 7.46}}, "definitions": "An energy of solution is that of moving one atom from its own crystal (bcc Ba, relaxed in each semilocal method on a dense mesh), or from the vacuum, to the lowest site found in a cell. Any electrons go to or from the middle of that method's gap. A real contact sets another Fermi level, and each eV higher adds the charge × 1 eV, so a negative energy needn't mean that the metal dissolves. A charge is the whole cell's, and needn't be the guest's oxidation state. Its images are corrected by Kumagai and Oba's scheme. Charges from 0 to +2 were tried. A learned potential relaxed over 100 starts in a cell, in its voids and its bonds, and at each charge r²SCAN relaxed the lowest few and some others. In cell 1 r²SCAN also started from low sites found there for Ca. In cell 2 r²SCAN also started from low sites found there for Ca. The guest replaces no atom, so a slow reaction with the film could end lower. A charge has values only if r²SCAN leaves no loose electron, hole or spin in the film in at least half of the cells, though the film's own bonds may take up or give a pair of electrons. A level under 0 or over the gap lies in a band. Two of the film's atoms count as bonded up to 0.33 Å over their covalent radii's sum, unless both are Si, Ge, B or P and they share two or more N, O or C neighbours. A bond is listed as broken or made only if their distance also changes by over 0.5 Å, and a metal's contacts with metals, Si or Ge aren't listed.", "stablest_charge_at_mid-gap": {"r²SCAN": "+2", "r²SCAN+rVV10": "+2", "PBEsol": "+2", "HSE06": "+2", "DD-PBE0": "+2"}, "its_mean_energy_of_solution_eV": {"from_its_crystal": {"r²SCAN": -3.65, "r²SCAN+rVV10": -4.09, "PBEsol": -3.63}, "from_the_free_atom": {"r²SCAN": -5.66, "r²SCAN+rVV10": -6.29, "PBEsol": -5.75, "HSE06": -5.6, "DD-PBE0": -5.99}}, "references'_moments_μB": {"an_atom_of_its_crystal": {"r²SCAN": 0.0, "r²SCAN+rVV10": 0.1, "PBEsol": 0.0}}, "methods_agree_on": {"the_sign_from_its_crystal": true, "the_sign_from_the_free_atom": true}, "by_charge": {"+2": {"mean_from_its_crystal_eV": {"r²SCAN": -3.65, "r²SCAN+rVV10": -4.09, "PBEsol": -3.63}, "mean_from_the_free_atom_eV": {"r²SCAN": -5.66, "r²SCAN+rVV10": -6.29, "PBEsol": -5.75, "HSE06": -5.6, "DD-PBE0": -5.99}, "r²SCAN_lowest_sites": {"cell 1": {"from_its_crystal_eV": -3.82, "charge_correction_in_that_eV": 0.76, "film's_bonds_changed": "none", "neighbours_Å": "O 2.45, O 2.75, O 2.81, O 2.92, O 2.97, O 2.99, O 3.01, O 3.04, O 3.17, O 3.18, O 3.35", "guest's_Bader_charge_e": 1.62, "cell's_moment_μB": 0, "atoms_within_3.6_Å_of_the_guest_xyz": "O -1.69 1.77 -0.16; O 1.32 -1.01 -2.19; O 0.74 1.67 -2.14; O 2.61 1.13 0.70; O -1.54 0.09 -2.53; O 0.58 2.70 1.13; O -1.32 -1.79 2.02; O 0.79 -0.47 2.89; O 1.01 -2.72 1.28; Si 0.22 -1.94 2.50; O -1.86 1.09 2.34; O -2.88 -1.51 -0.82; Si -2.32 2.19 1.24; Y 2.99 0.42 -1.86; Si -2.40 -1.25 -2.33"}, "cell 2": {"from_its_crystal_eV": -3.49, "charge_correction_in_that_eV": 0.78, "film's_bonds_changed": {"broken": {"Y–O": 11, "Si–O": 2}, "made": {"Y–O": 12, "Si–O": 3}}, "neighbours_Å": "O 2.57, O 2.61, O 2.67, O 2.68, O 2.71, O 2.83, O 3.01, O 3.23, O 3.37", "guest's_Bader_charge_e": 1.63, "cell's_moment_μB": 0, "atoms_within_3.6_Å_of_the_guest_xyz": "O -0.82 -2.43 -0.27; O -1.73 -0.60 -1.86; O 1.94 1.29 1.31; O -1.28 2.18 -0.89; O 1.37 2.06 -1.09; O 1.57 -1.63 1.69; O -1.38 1.86 1.92; Si -1.76 -2.17 -1.53; O 0.96 -1.61 -2.63; Si 2.53 2.15 0.09; Si 0.03 2.93 -1.56; O 2.98 -0.76 -1.38"}}}}, "charges_with_no_value": {"0": "In r²SCAN an electron lies in the film, away from the guest, in most or all of the cells.", "+1": "In r²SCAN an electron lies in the film, away from the guest, in most or all of the cells."}, "doubts": ["Some of these results are doubtful; see the notes after them."], "notes_on_the_results": {"doubts": ["At charge +2 in cell 2, the film ends 0.10 eV lower in r²SCAN once the guest is taken out again, and that gain isn't counted."]}, "run_times": ["the guest's starting places, by geometry alone, 2 runs: 11 s each on 4 vCPUs (AMD EPYC 9755).", "relaxations with a learned potential, and not DFT, 12 runs (111 atoms): 4 to 26 s each on one shared H100.", "relaxations at each charge, in r²SCAN at the searches' cutoff, in our DFT code, 2 runs (111 atoms): 44 s each on one H100.", "relaxations at each charge, in r²SCAN at the searches' cutoff, in our DFT code, 5 runs (111 atoms): 65 to 136 s each on 4 vCPUs (AMD EPYC 9755).", "single points in r²SCAN, then r²SCAN+rVV10, then PBEsol, with the search for lower states, in our DFT code, 6 runs (110 to 111 atoms): 135 to 516 s each on 8 vCPUs (AMD EPYC 9755, Intel Xeon).", "single points in HSE06, then DD-PBE0, with the search for lower states, in our DFT code, 2 runs (110 atoms): 15 to 20 s each on one H200.", "relaxations of the film with the guest taken out, in r²SCAN at the searches' cutoff, in our DFT code, 2 runs (110 atoms): 146 to 200 s each on 4 vCPUs (AMD EPYC 9755).", "single points in HSE06, then DD-PBE0, with the search for lower states, in our DFT code, 4 runs (111 atoms): 16 to 43 s each on one H100.", "single points in r²SCAN, with the search for lower states, in our DFT code (110 atoms): 215 s on 8 vCPUs (AMD EPYC 9755).", "the free atom in r²SCAN, in our DFT code (1 atoms): 441 s on 8 vCPUs (AMD EPYC).", "the free atom in r²SCAN+rVV10, in our DFT code (1 atoms): 303 s on 8 vCPUs (AMD EPYC).", "the free atom in PBEsol, in our DFT code (1 atoms): 15 s on 8 vCPUs (AMD EPYC).", "the free atom in HSE06, in our DFT code (1 atoms): 33 s on 8 vCPUs (AMD EPYC).", "the free atom in DD-PBE0, in our DFT code (1 atoms): 88 s on 8 vCPUs (AMD EPYC 9755).", "the guest's own crystal, relaxed in r²SCAN, in our DFT code (1 atoms): 53 s on 8 vCPUs (AMD EPYC).", "the guest's own crystal, relaxed in r²SCAN+rVV10, in our DFT code (1 atoms): 241 s on 8 vCPUs (AMD EPYC).", "the guest's own crystal, relaxed in PBEsol, in our DFT code (1 atoms): 17 s on 8 vCPUs (AMD EPYC)."]}